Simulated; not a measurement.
{"formula": "BaPtP", "space_group": "P-6m2", "property": "Bader charges", "method": {"name": "r²SCAN, with Bader's analysis of the density", "program": "our DFT code", "known_error": "In our tests on over 100 crystals, our DFT code's and VASP's mean charges of an element differed by 0.01 e in the median, and by about 0.3 e at most, in perchlorates, where our DFT code's match a calculation with all the electrons."}, "notes": ["A Bader charge is not an oxidation state: in a salt it's usually smaller, and in an alloy it also counts how the atoms share the space.", "Our own script averages the atoms' charges, and gives any maximum of the density on a bond between two like atoms of a non-metal or metalloid to those atoms.", "Electrons between the atoms, as in an electride, count as an atom's unless the density has a maximum there.", "The values leave out spin–orbit coupling."], "structure": {"cell": {"a": 4.159, "c": 4.855}, "sites": [["Ba", "1a", 0, 0, 0], ["Pt", "1d", "1/3", "2/3", 0.5], ["P", "1f", "2/3", "1/3", 0.5]], "relaxed_in": "r²SCAN", "starting_structure": "a calculated one from the Alexandria database"}, "values": {"mean_charges_e": {"Ba": 1.33, "Pt": -0.76, "P": -0.57}, "mean_basin_volumes_Å3": {"Ba": 25.5, "Pt": 25.5, "P": 21.8}}, "ground_state": {"method": "r²SCAN", "program": "our DFT code", "energy_above_hull_meV_per_atom": 73, "magnetic_order": "none"}, "notes_on_the_results": {"notes": ["The remaining notes are on the crystal's structure and ground state.", "The crystal lies 73 meV per atom above another structure of this formula, one from the Materials Project in space group P2_13."]}, "run_times": {"this_property": ["Our DFT code, r²SCAN single point with Bader charges (3 atoms, 3,584 k-points): 16 s on 4 vCPUs (Intel Xeon)."]}}